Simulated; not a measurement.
{"formula": "Ni3Co3S8", "space_group": "R-3m", "property": "relaxed structure and formation energy", "method": {"name": "r²SCAN", "program": "dft", "known_error": "On compounds other than oxides and halides in our tests, it missed measured formation enthalpies by 0.06 eV per atom and volumes by 1.6% on average. Its competing phases and elements may have used any of our builds. Put on one zero, their energies agreed within 0.13 meV per atom in nine of ten, but about one magnetic run in fifty ended in another state."}, "notes": ["A learned potential took the relaxation's first steps, and DFT finished it. No distortion of lower symmetry was looked for, except any that an order of spins or orbitals brings, so the crystal may be unstable against one.", "The hull is built from a list of measured and predicted phases of these elements, in the same method. Most of those were relaxed by a learned potential and then loosely by DFT, which in a few left the potential's cell as it was.", "In our tests the cohesive energies of 22 transition metals missed by 0.4 eV per atom on average, and a compound carries its elements' errors in proportion.", "The states at the Fermi level are averaged over about 0.1 eV.", "A label such as Ni1 counts that element's sites, in the structure's order."], "caution": "Some of these results are doubtful; see the notes after them.", "structure": {"cell": {"a": 6.574, "c": 16.224}, "sites": [["Ni", "3a", 0, 0, 0], ["Ni", "6c", 0, 0, 0.3746], ["Co", "9d", 0.5, 0, 0.5], ["S", "6c", 0, 0, 0.2406], ["S", "18h", 0.1557, 0.8443, 0.0875]], "relaxed_in": "r²SCAN", "before_relaxation": {"source": "a calculated one from the Alexandria database", "space_group": "R-3m", "cell": {"a": 6.612, "c": 16.281}, "sites": [["Ni", "3a", 0, 0, 0], ["Ni", "6c", 0, 0, 0.3746], ["Co", "9d", 0.5, 0, 0.5], ["S", "6c", 0, 0, 0.2401], ["S", "18h", 0.1554, 0.8446, 0.0878]]}}, "values": {"formation_energy_eV_per_atom": -0.536, "energy_above_hull_meV_per_atom": 0, "cohesive_energy_eV_per_atom": 4.23, "band_gap_eV": 0.0, "states_at_fermi_level_per_eV_per_atom": 0.48, "unenhanced_sommerfeld_coefficient_mJ_per_K2_per_mol_of_atoms": 1.13, "density_g_per_cm3": 5.0, "volume_Å3_per_atom": 14.46, "magnetic_order": "none", "dimensions_of_bonding": 3, "is_polar": false, "nearest_neighbours_Å": {"Ni–S": 2.16, "Co–S": 2.24}, "neighbours": {"Ni1": "6 S at 2.27 Å [NiS₆ octahedron, angles 85 to 95°]", "Ni2": "4 S (3 at 2.16 and 1 at 2.17 Å) [NiS₄ tetrahedron]", "Co": "6 S (4 at 2.24 and 2 at 2.25 Å) [CoS₆ octahedron, angles 86 to 94°]", "S1": "1 Ni at 2.17 Å and 3 Co at 2.25 Å", "S2": "2 Ni at 2.16 and 2.27 Å and 2 Co at 2.24 Å"}, "shortest_distances_of_other_pairs_Å": {"Co–Co": 3.29, "Ni–Co": 3.3, "Ni–Ni": 3.85}, "lowest_mixture_of_other_formulas": [{"formula": "NiCo2S4", "space_group": "Fd-3m", "share_of_atoms": 0.5, "formation_energy_eV_per_atom": -0.539, "structure_is_from": "the Materials Project"}, {"formula": "Ni2CoS4", "space_group": "Imma", "share_of_atoms": 0.5, "formation_energy_eV_per_atom": -0.526, "structure_is_from": "the Materials Project"}], "energy_above_that_mixture_meV_per_atom": -3}, "notes_on_the_results": {"notes": ["Through its 6 S, Ni1 shares edges with 6 Co, and corners with 6 Ni (Ni–S–Ni 121°). Through its 4 S, Ni2 shares corners with 3 Ni (Ni–S–Ni 121°) and 9 Co. Through its 6 S, Co shares edges with 2 Ni and 4 Co, and corners with 6 Ni.", "The formation energy is relative to ferromagnetic fcc Ni, ferromagnetic fcc Co (lower in r²SCAN than its usual form) and orthorhombic S₈.", "Learned potentials relaxed some other structures of this formula and put them higher, and DFT didn't calculate them, so one may still be lower.", "The relaxed crystal is itself among the listed phases, one from Alexandria.", "No lower state came from starting with parallel or opposed spins."]}, "run_times": {"relaxation_and_ground_state": ["The learned potential PET-OMat, first guess at the structure, which DFT may not use (14 atoms): 7 s on 4 vCPUs (AMD EPYC).", "r²SCAN single point, 8 runs (14 atoms): from 11 s (6×6×6 k-mesh, light settings) to 25 s (6×6×6 k-mesh, spin-polarised, light settings) on 4 vCPUs (AMD EPYC), summing to 2.6 min.", "r²SCAN single point, 16 runs (spin-polarised, light settings): from 10 s (14 atoms, 6×6×6 k-mesh) to 54 s (28 atoms, 108 k-points) on 16 vCPUs (AMD EPYC), summing to 6.0 min.", "r²SCAN relaxation (14 atoms, 6×6×6 k-mesh, 6 steps): 8 s on 16 vCPUs (AMD EPYC).", "r²SCAN single point (14 atoms, 6×6×6 k-mesh, spin-polarised, light settings): 53 s on 16 vCPUs (AMD EPYC).", "r²SCAN single point with band energies (14 atoms, 6×6×6 k-mesh, bands at 111 k-points): 9 s on 16 vCPUs (AMD EPYC).", "Together these used 2.1 vCPU-hours."]}}